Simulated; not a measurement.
{"material": "amorphous SiO₂/largely crystalline HfO₂ with an oxide layer of 75% In and 25% Ho", "family": "dipole layers between amorphous silica and largely crystalline hafnia", "design": {"dopant": "Ho", "codopant": "In", "share": 75}, "added_cations_1e14_per_cm2": {"Ho": 1.81, "In": 5.44}, "method": "Learned potentials made this structure. NEP89 quenched the two films, and PET-MAD relaxed them, and then, with every mass set to 25 u, melted the middle of the stack at 5000 K, held it at 3200 K for 4.5 ps, cooled it to 1400 K in 9 ps and then to 100 K, and relaxed it. r²SCAN in our DFT code at 500 eV (PAW, Γ point, dipole correction) then relaxed it for up to 12 steps, towards 0.12 eV/Å. Atoms tagged 0 stayed where the potentials put them, and those tagged 2 moved as one body. The undoped stacks' and crystalline oxides' values were calculated beforehand in our DFT code, with the same PAW files. A threshold shift is the vacuum step of a blank, which is the same stack with a layer of HfO₂, less this stack's. The learned potential is poor for open 4f shells, so it melted Y in place of Ho, and only the DFT relaxation tells the two apart. There Ho is trivalent, with its 4f electrons held in the core, so their levels are left out of the gap.", "check_against_measurements": "This method missed its check: for six elements, differences between mean shifts were 0.32 V off, where 0.25 was allowed and predicting no change gives 0.44. That supports a large change's direction, and not its size. The other quantities are unchecked. No measured shift was compared for Ho. No measured shift was compared for In.", "limits": "There is no silicon channel, gate metal or fixed charge, and the layer was put at the interface by hand. The potentials have no explicit long-range electrostatics. PET-MAD's energies favour large dipoles more than r²SCAN's do, so it probably exaggerates differences between layers. The slab's free faces can set its gap. The melt's height is fixed by an assumed volume for each oxide, which the added thickness mostly repeats.", "note": "This is one small glass. Its step scatters from glass to glass by 0.6 to 1.2 V, depending on the layer, so only the mean of many is a prediction. A state's shares are as our DFT code divides it among the atoms, and another division would give other shares.", "caution": "Some of these results are doubtful; see the notes after them.", "zero_of_the_shifts": "The blank only adds HfO₂ to HfO₂, which should shift nothing, yet its vacuum step lies 0.26 ± 0.05 V from that of the stack with no layer, for an unknown cause. So the zero of these shifts is unsure by about that much, and those from the blank were mostly more negative than the measured ones. This layer's mean shift is negative from the blank and positive from the stack with no layer, so the calculation doesn't show which way it moves a threshold.", "threshold_shift_of_all_cells_V": {"mean": -0.193, "standard_error": 0.067, "cells": 126, "mean_from_the_stack_with_no_layer": 0.059}, "r2SCAN": {"vacuum_step_hafnia_less_silica_eV": -1.548, "slab_gap_eV": 3.032, "highest_filled_state_shares": {"Si": 0.02, "O": 0.95, "Hf": 0.01, "Ho": 0.01, "In": 0.01}, "lowest_empty_state_shares": {"Si": 0.03, "O": 0.58, "Hf": 0.06, "Ho": 0.01, "In": 0.32}, "threshold_shift_V": 0.175, "largest_force_left_eV_per_angstrom": 0.338, "dopants": {"Ho": {"effective_coordination_number": 4.65, "oxygen_bond_angstrom": 2.209, "share_of_its_oxygens_on_Si": 0.64, "share_of_its_oxygens_on_Hf": 0.36}, "In": {"effective_coordination_number": 4.93, "oxygen_bond_angstrom": 2.124, "share_of_its_oxygens_on_Si": 0.35, "share_of_its_oxygens_on_Hf": 0.78}}, "Si_O_Si_bridges": 40, "oxygens_on_one_Si": 17, "O_O_bonds": 0}, "structure_from_the_learned_potentials": {"cell_angstrom": [10.5, 10.5, 29.0], "elements": "Si Si Si O Si O Si O O O O Si Si Si Si O O Si O Si Si O O Si O Si O O Si O O Si O Si O Si Si O Si Si Si O O O O O O O O Si O O O O Si O O O O O O O O O O O O O O O O O O Hf Hf O O O O O O O O O Hf O O O O O O O O Hf O O O Hf O Hf O O Hf O Hf Hf Hf O O O Hf O O Hf Hf O O Hf O O Hf Hf O O O Hf Hf O O Hf Hf O Hf O O O O Hf Hf O O Hf O O Ho O O O O O In In Ho O In In In O O O O In O O", "tags": "10111100011101110101110110100110100001000111000001010100100100000101011121111211211122212221211122121122112222222211222211212111121121211212122111111111111111111111", "positions_angstrom": [[2.997, 6.524, 11.606], [4.583, 10.281, 6.192], [5.398, 7.764, 10.983], [0.083, 1.054, 11.378], [9.598, 10.372, 10.893], [8.437, 4.124, 10.106], [7.96, 3.932, 8.578], [3.571, 0.845, 5.434], [2.392, 4.998, 7.696], [2.411, 2.87, 13.587], [5.882, 6.952, 9.696], [7.408, 9.29, 12.87], [2.43, 1.911, 5.951], [3.801, 10.331, 10.982], [5.235, 2.312, 10.623], [2.907, 0.615, 9.85], [4.439, 0.126, 7.795], [3.479, 3.805, 12.72], [9.932, 1.533, 7.45], [8.53, 5.338, 11.258], [5.574, 10.158, 15.089], [4.583, 6.776, 11.992], [4.771, 2.489, 8.973], [0.805, 1.63, 18.207], [6.626, 2.774, 11.179], [3.667, 1.329, 8.597], [2.977, 6.393, 9.959], [2.744, 3.464, 5.523], [8.448, 7.494, 6.749], [8.546, 10.265, 12.15], [2.958, 10.339, 12.369], [3.612, 7.319, 6.479], [2.165, 7.607, 12.482], [7.721, 10.218, 6.01], [0.664, 5.128, 5.83], [2.115, 6.365, 8.528], [6.062, 6.389, 8.218], [6.457, 9.212, 16.136], [2.249, 4.91, 6.071], [8.604, 1.15, 8.304], [9.87, 1.815, 5.847], [3.971, 3.005, 11.427], [10.168, 8.999, 10.26], [8.986, 6.712, 10.518], [9.361, 3.34, 5.509], [0.924, 1.578, 5.382], [7.606, 2.42, 8.119], [9.434, 7.773, 8.027], [8.337, 8.736, 5.708], [9.94, 7.527, 9.527], [4.711, 6.505, 7.357], [5.155, 0.716, 10.996], [7.852, 10.403, 7.623], [8.3, 1.664, 16.307], [9.651, 4.77, 6.253], [9.295, 4.494, 7.825], [0.684, 6.561, 9.234], [6.132, 10.405, 5.665], [3.072, 6.178, 5.423], [8.113, 8.271, 13.839], [4.128, 8.732, 5.893], [7.008, 7.414, 7.443], [8.808, 6.131, 5.918], [6.715, 4.896, 8.207], [2.352, 7.602, 7.489], [4.152, 9.459, 14.784], [8.712, 0.802, 5.267], [4.241, 8.845, 10.546], [2.51, 1.845, 7.578], [8.755, 0.779, 9.839], [6.581, 8.586, 11.676], [9.431, 4.522, 12.304], [8.768, 1.585, 23.66], [0.59, 5.19, 18.194], [3.612, 10.358, 19.52], [6.24, 4.486, 16.067], [8.217, 5.639, 14.988], [8.738, 3.336, 21.705], [1.73, 8.044, 15.767], [2.258, 1.682, 18.984], [1.083, 8.571, 23.733], [4.409, 8.467, 20.004], [5.073, 3.166, 18.022], [4.73, 4.991, 19.996], [4.892, 5.073, 22.189], [8.771, 8.578, 23.669], [8.735, 10.325, 21.713], [7.449, 5.185, 19.802], [6.012, 3.327, 21.893], [3.522, 1.578, 23.671], [8.741, 6.836, 21.704], [4.6, 1.574, 20.167], [0.768, 6.83, 21.904], [3.653, 3.22, 19.528], [4.675, 4.137, 13.777], [9.98, 5.172, 19.888], [3.524, 8.569, 23.66], [7.482, 6.827, 23.286], [9.718, 9.157, 16.358], [10.148, 5.082, 22.191], [6.455, 10.319, 13.721], [7.562, 8.854, 19.258], [7.476, 3.331, 23.286], [3.489, 6.807, 21.711], [8.575, 6.966, 19.457], [8.953, 10.341, 19.642], [10.148, 8.576, 22.202], [3.482, 10.33, 21.715], [3.483, 3.318, 21.706], [3.522, 5.064, 23.666], [10.148, 1.579, 22.198], [1.081, 1.58, 23.728], [1.078, 5.079, 23.723], [7.479, 10.329, 23.294], [2.404, 8.826, 14.081], [10.403, 4.474, 16.24], [0.76, 3.329, 21.907], [2.233, 10.325, 23.303], [6.332, 8.574, 23.717], [0.761, 10.326, 21.92], [8.763, 3.272, 19.579], [6.194, 5.06, 18.212], [6.327, 5.078, 23.715], [10.467, 0.218, 18.269], [8.768, 5.086, 23.656], [1.169, 3.263, 15.327], [3.417, 6.596, 19.511], [2.772, 3.854, 16.248], [7.922, 3.847, 17.804], [2.231, 6.821, 23.296], [0.86, 8.513, 17.458], [1.769, 6.894, 18.408], [4.891, 1.578, 22.195], [5.114, 10.413, 18.221], [6.329, 1.584, 23.718], [9.92, 1.612, 20.225], [2.313, 9.504, 18.363], [4.9, 8.573, 22.193], [8.323, 3.768, 15.783], [6.007, 10.328, 21.909], [9.858, 6.872, 17.808], [2.232, 3.325, 23.294], [6.014, 6.823, 21.895], [2.28, 4.692, 19.261], [8.271, 7.62, 15.854], [4.708, 6.624, 18.011], [1.024, 1.665, 16.544], [9.956, 8.545, 20.051], [7.245, 6.803, 17.766], [2.624, 5.084, 12.27], [6.638, 5.016, 13.692], [4.633, 3.235, 15.745], [8.551, 2.541, 12.199], [7.671, 1.482, 19.224], [9.865, 0.512, 15.511], [6.499, 1.384, 17.545], [5.824, 8.463, 18.073], [7.539, 3.132, 14.032], [0.054, 3.091, 18.432], [0.975, 10.2, 14.234], [5.361, 1.202, 15.726], [1.415, 1.173, 12.856], [7.084, 5.705, 11.877], [10.283, 2.174, 14.147]]}, "structure_after_r2SCAN": {"cell_angstrom": [10.5, 10.5, 29.0], "elements": "Si Si Si O Si O Si O O O O Si Si Si Si O O Si O Si Si O O Si O Si O O Si O O Si O Si O Si Si O Si Si Si O O O O O O O O Si O O O O Si O O O O O O O O O O O O O O O O O O Hf Hf O O O O O O O O O Hf O O O O O O O O Hf O O O Hf O Hf O O Hf O Hf Hf Hf O O O Hf O O Hf Hf O O Hf O O Hf Hf O O O Hf Hf O O Hf Hf O Hf O O O O Hf Hf O O Hf O O Ho O O O O O In In Ho O In In In O O O O In O O", "tags": "10111100011101110101110110100110100001000111000001010100100100000101011121111211211122212221211122121122112222222211222211212111121121211212122111111111111111111111", "positions_angstrom": [[3.066, 6.402, 11.583], [4.583, 10.281, 6.192], [5.452, 7.707, 10.981], [0.144, 1.04, 11.376], [9.692, 10.338, 10.846], [8.451, 4.117, 10.098], [7.96, 3.932, 8.578], [3.571, 0.845, 5.434], [2.392, 4.998, 7.696], [2.606, 2.699, 13.632], [5.908, 6.852, 9.718], [7.606, 9.098, 12.78], [2.43, 1.911, 5.951], [3.887, 10.282, 10.948], [5.282, 2.252, 10.578], [2.949, 0.582, 9.855], [4.439, 0.126, 7.795], [3.62, 3.681, 12.739], [9.932, 1.533, 7.45], [8.624, 5.312, 11.278], [5.776, 9.807, 14.994], [4.632, 6.732, 11.99], [4.771, 2.489, 8.973], [1.137, 1.198, 18.328], [6.675, 2.735, 11.086], [3.667, 1.329, 8.597], [3.002, 6.319, 9.943], [2.744, 3.464, 5.523], [8.448, 7.494, 6.749], [8.656, 10.157, 12.075], [3.069, 10.271, 12.349], [3.612, 7.319, 6.479], [2.178, 7.477, 12.402], [7.721, 10.218, 6.01], [0.664, 5.128, 5.83], [2.115, 6.365, 8.528], [6.062, 6.389, 8.218], [6.693, 8.761, 15.904], [2.249, 4.91, 6.071], [8.604, 1.15, 8.304], [9.87, 1.815, 5.847], [4.025, 2.879, 11.423], [10.254, 8.982, 10.197], [8.994, 6.702, 10.511], [9.361, 3.34, 5.509], [0.924, 1.578, 5.382], [7.606, 2.42, 8.119], [9.434, 7.773, 8.027], [8.337, 8.736, 5.708], [9.955, 7.502, 9.514], [4.711, 6.505, 7.357], [5.25, 0.651, 10.92], [7.852, 10.403, 7.623], [8.534, 1.245, 16.152], [9.651, 4.77, 6.253], [9.295, 4.494, 7.825], [0.689, 6.532, 9.232], [6.132, 10.405, 5.665], [3.072, 6.178, 5.423], [8.405, 8.065, 13.662], [4.128, 8.732, 5.893], [7.008, 7.414, 7.443], [8.808, 6.131, 5.918], [6.715, 4.896, 8.207], [2.352, 7.602, 7.489], [4.341, 9.159, 14.651], [8.712, 0.802, 5.267], [4.321, 8.796, 10.516], [2.51, 1.845, 7.578], [8.828, 0.803, 9.84], [6.715, 8.449, 11.602], [9.603, 4.424, 12.183], [9.308, 1.18, 23.386], [1.119, 4.85, 18.021], [4.066, 9.989, 19.314], [6.53, 4.228, 15.862], [8.685, 5.238, 14.906], [9.278, 2.931, 21.432], [1.923, 7.931, 15.657], [2.67, 1.263, 18.966], [1.623, 8.166, 23.46], [4.934, 8.071, 19.772], [5.608, 2.771, 17.832], [5.239, 4.593, 19.726], [5.432, 4.668, 21.916], [9.311, 8.173, 23.396], [9.275, 9.92, 21.44], [7.947, 4.719, 19.554], [6.552, 2.922, 21.62], [4.062, 1.173, 23.398], [9.281, 6.431, 21.43], [5.112, 1.218, 19.904], [1.308, 6.425, 21.63], [4.096, 2.842, 19.263], [4.847, 3.94, 13.76], [10.468, 4.79, 19.707], [4.063, 8.164, 23.386], [8.022, 6.422, 23.012], [9.906, 8.754, 16.38], [10.688, 4.677, 21.917], [6.626, 10.063, 13.636], [7.995, 8.429, 19.128], [8.016, 2.926, 23.012], [4.029, 6.402, 21.438], [9.042, 6.536, 19.243], [9.331, 9.907, 19.4], [10.688, 8.172, 21.929], [4.022, 9.925, 21.441], [4.023, 2.913, 21.432], [4.061, 4.66, 23.392], [10.688, 1.174, 21.924], [1.621, 1.175, 23.454], [1.618, 4.674, 23.45], [8.019, 9.924, 23.02], [2.548, 8.675, 13.97], [10.977, 4.235, 16.093], [1.3, 2.924, 21.634], [2.773, 9.92, 23.03], [6.872, 8.17, 23.444], [1.301, 9.922, 21.646], [9.218, 2.957, 19.28], [6.661, 4.687, 17.938], [6.867, 4.673, 23.441], [10.876, -0.295, 18.093], [9.308, 4.681, 23.383], [1.671, 2.812, 15.517], [3.894, 6.204, 19.271], [3.228, 3.406, 16.551], [8.444, 3.518, 17.476], [2.771, 6.416, 23.023], [1.148, 8.168, 17.459], [2.276, 6.521, 18.134], [5.431, 1.174, 21.922], [5.567, 10.005, 18.024], [6.869, 1.179, 23.445], [10.6, 1.205, 19.863], [2.705, 9.064, 18.333], [5.439, 8.168, 21.919], [8.973, 3.31, 15.458], [6.547, 9.923, 21.636], [10.316, 6.442, 17.66], [2.772, 2.92, 23.021], [6.554, 6.418, 21.621], [2.74, 4.375, 19.231], [8.597, 7.268, 15.604], [5.156, 6.213, 17.758], [1.458, 1.163, 16.61], [10.458, 8.136, 19.765], [7.698, 6.448, 17.573], [2.77, 4.958, 12.284], [6.887, 4.742, 13.794], [5.006, 2.865, 15.632], [8.652, 2.495, 11.883], [8.176, 1.124, 19.069], [10.197, 0.144, 15.599], [6.864, 1.033, 17.432], [6.259, 8.057, 17.887], [7.821, 2.84, 13.828], [0.511, 2.766, 18.192], [1.092, 10.056, 14.119], [5.586, 0.828, 15.654], [1.512, 1.095, 12.822], [7.214, 5.594, 12.011], [10.493, 2.106, 14.431]]}, "notes_on_the_results": {"known_limit": "Where our DFT code holds a lanthanide's 4f shell in the core, it uses pslibrary's PAW files with an added f projector. That projector was set by agreement with VASP, so a repeat in VASP isn't wholly independent. "}, "run_times": ["melt and quench of 2 cells with the learned potential PET-MAD, 64 runs (164 atoms): 1,989 to 6,169 s each on 4 vCPUs (AMD EPYC, Intel Xeon).", "r²SCAN relaxation in our DFT code, 128 runs (164 atoms): 141 to 1,187 s each on 16 vCPUs (AMD EPYC, Intel Xeon).", "HSE06 single point in our DFT code, 4 runs (164 atoms): 423 to 1,317 s each on 16 vCPUs (AMD EPYC, Intel Xeon)."]}